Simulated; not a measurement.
{"step": "NH3* + I* → NH2* + HI*", "face": "θ-CuAl₂(101)", "about": "Part of a network of reactions for the thermal atomic layer deposition of CuAl2 on itself. The slab was cut from the crystal at rev-vdW-DF2's lattice (a = 6.044, c = 4.870 Å), and is 6.3 Å thick, with its lowest 42% of atoms held and Al and Cu outermost. In rev-vdW-DF2 its surface energy is 20% above that of the lowest face that was tried, (001), at chemical potentials midway between those of the film's equilibria with its two neighbouring solids. By rev-vdW-DF2's static energies this ending would take up more Al even at the film's Al-poor limit, so a lone fragment here binds to a face that would probably be partly covered. The film is taken to be this form of the crystal, though it may grow in another, or be amorphous.", "method": "Plane-wave PAW DFT in our DFT code. rev-vdW-DF2 made the structures and vibrations, from starts that learned potentials proposed, and r²SCAN+rVV10, optB88-vdW and RPBE are single points on those structures. optB88-vdW is close kin to rev-vdW-DF2, so their agreement shows little, and RPBE has no dispersion, so it binds large fragments too weakly. A star marks what is adsorbed. Each fragment is alone in its cell on a clean face, where a film that grows is crowded and rough. Energies are electronic, with no zero-point energy unless they say so. The slab is Al48Cu24, with its lowest 30 atoms held, in a cell of 1.41 nm² by 22.5 Å, with a dipole correction. Its k-mesh is 2×2 shifted for structures and 3×3 shifted for energies, which are extrapolated from a Gaussian smearing of 0.2 eV. Each energy had a search for lower electronic states. rev-vdW-DF2's also tested for a magnet, and the other methods have spin only where it found one. Wavenumbers are with the slab held still, so by the reduced mass the stretch of a bond to one of its atoms is too low, by up to about half where that atom is much the lighter. Reactants and products are each at their lowest found, and apart, from runs that aren't among those timed here. Atoms count as bonded within 1.22 times the sum of their covalent radii plus 0.1 Å, and hollows of different stacking aren't told apart.", "search": "The learned potential PET-MAD began 18 scans and 40 guesses with the bonds half made, and refined the lowest, which it also tried at 24 other places. Another learned potential climbed from 32 copies of the lowest tops. DFT tried 2 of the lowest paths, and a lower one may exist. Moves between sites and conformers are taken to be faster than the step. One calculator jumped between all these structures, which is the likely cause of any warning on its trajectory's energy.", "known_errors": ["Against 15 barriers of small molecules on Ru, Rh, Ir and NiAl, derived from measurements (three are those of functionals that match molecular beams, one of them RPBE), the mean absolute error was 0.41 eV (46% of the mean size) in rev-vdW-DF2, 0.50 (55%) in r²SCAN+rVV10, 0.35 (39%) in optB88-vdW and 0.16 (18%) in RPBE. On average rev-vdW-DF2 put the 7 from the gas 0.56 eV (77%) too low, the 5 splittings on the surface 0.29 eV (31%) too low and the 3 recombinations 0.28 eV (22%) too high. In rev-vdW-DF2, 29 differences between them of over 0.2 eV (0.87 on average) were 58% off, and 86% had the right sign. So rev-vdW-DF2 missed our pass mark (0.2 eV and 25%, with differences under 50% off and 85% right in sign). RPBE met it. Trends between faces are barely tested. No measured case had a halogen, a precursor or a large ligand, or was on Mo or a silicide.", "A random 162 steps were searched again on PET-MAD alone, about three times as hard and from another seed. In rev-vdW-DF2 its top was over 0.1 eV lower (about 14% of a typical barrier) in 24, and that much higher in 11. Only 10 of the lower ones were converged saddles that lead to the products, and those were at most 0.5 eV lower.", "As a test of the program alone, VASP made r²SCAN+rVV10 single points on the same structures for 1099 steps of smaller fragments without spin. Its barriers differed from our DFT code's by a mean 0.004 eV (0.6% of their mean size), and by at most 0.03."], "outcome": "On the lowest proposed path DFT couldn't converge this step's saddle, so the barrier is only an estimate, which may be too high or too low. The top is no stationary point: DFT relaxed it with its reacting coordinates held where PET-MAD's path was highest, and with springs on any other bond within the adsorbate that was about to part. Its distances from the slab were held too, as a first relaxation slid away from that point or was otherwise unsound. ", "reaction_energy_eV": {"rev-vdW-DF2": 1.35, "r²SCAN+rVV10": 1.52, "optB88-vdW": 1.29, "RPBE": 1.36, "range": "0.23 eV, 17% of their mean size (0.23 eV without RPBE)", "signs": "agree"}, "in_rev-vdW-DF2": {"apart": {"NH3*": "N to 1 Al", "I*": "I to 1 Al and 1 Cu", "HI*": "no bond to the slab", "NH2*": "N to 1 Al and 1 Cu"}, "at_the_top": {"bonds_to_the_slab_Å": {"N1–Al(s)": [1.88]}, "own_bonds_Å": {"N1–H2": 1.02, "N1–H3": 1.02, "H4–I5": 1.7}, "bader_charge_e": -0.71, "bader_charges_e": {"N1": -1.39, "H2": 0.38, "H3": 0.38, "H4": 0.07, "I5": -0.15}, "work_function_eV": {"clean": 4.6, "with_it": 4.47}, "largest_move_of_a_slab_atom_Å": 0.2, "wavenumbers_cm-1": "219i 9i 26 48 116 395 452 529 604 698 773 1495 1503 3387 3478", "structure_Å": "N1 0.00 0.00 1.41; H2 -0.51 -0.63 2.03; H3 0.94 0.15 1.78; H4 -0.54 1.44 2.27; I5 -1.09 2.89 2.97; Al(s) -0.71 0.70 -0.18"}}, "run_times": ["a search for a fragment's poses with the learned potential PET-MAD (76 atoms): 172 s on 16 vCPUs (Intel Xeon).", "a search for a step's saddles with the learned potential PET-MAD (77 atoms): 1,382 s on 16 vCPUs (AMD EPYC).", "rev-vdW-DF2 search for a saddle and its ends in our DFT code, with the learned potential PET-MAD choosing the steps, 3 runs (77 atoms): 571 to 1,410 s each on 16 vCPUs (AMD EPYC).", "rev-vdW-DF2 relaxation of a slab in our DFT code (72 atoms): 53 s on 16 vCPUs (Intel Xeon).", "rev-vdW-DF2 single point on a slab in our DFT code, with a search for lower electronic states, 3 runs (72 to 77 atoms): 18 to 281 s each on 16 vCPUs (AMD EPYC, Intel Xeon).", "r²SCAN+rVV10 single point on a slab in our DFT code, with a search for lower electronic states, 2 runs (72 to 77 atoms): 152 to 195 s each on 16 vCPUs (AMD EPYC, Intel Xeon).", "optB88-vdW single point on a slab in our DFT code, with a search for lower electronic states, 2 runs (72 to 77 atoms): 28 to 69 s each on 16 vCPUs (AMD EPYC, Intel Xeon).", "RPBE single point on a slab in our DFT code, with a search for lower electronic states, 2 runs (72 to 77 atoms): 21 to 30 s each on 16 vCPUs (AMD EPYC).", "searches for saddles and their ends with a learned potential, and not DFT (77 atoms): 8 s on one shared H100.", "rev-vdW-DF2 relaxation of a held top in our DFT code, with the learned potential PET-MAD choosing the steps (77 atoms): 134 s on 16 vCPUs (AMD EPYC).", "rev-vdW-DF2 force constants of an adsorbate by finite differences in our DFT code (77 atoms): 356 s on 16 vCPUs (AMD EPYC)."]}